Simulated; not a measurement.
{"material": "SrSnO₃/KTa₀.₂₅Nb₀.₇₅O₃ on SrSnO₃(001)", "family": "junctions of perovskite oxides", "design": {"substrate": "SrSnO3", "face": "001", "first": "SrSnO3", "second": "KTa0.25Nb0.75O3"}, "junction": "SrSnO₃/KTa₀.₂₅Nb₀.₇₅O₃ on SrSnO₃(001)", "structure": "perovskite", "substrate": "SrSnO₃", "face": "(001)", "method": {"program": "dft", "version": "0.2.0 for most permittivities and relaxations of superlattices", "settings": "PAW at 520 eV. Each layer is relaxed in r²SCAN as a strained bulk crystal. Its band edges are those of a dielectric-dependent hybrid, which is PBE0 with its share of exact exchange set once to the inverse of the layer's electronic permittivity in r²SCAN. r²SCAN adds the shifts from a finer k-mesh and from spin–orbit coupling. The potentials at the atoms of an r²SCAN superlattice line up the two layers, whose middles are held while the interfaces relax, and the barriers are the mean of its two interfaces'."}, "check_against_measurements": {"summary": "The barrier for holes was compared with five measured junctions (Schafranek et al., 2011; Treske et al., 2015; Baniecki et al., 2017; Kim et al., 2019; Hoffmann et al., 2026), which are too few for a verdict. Two of the five are photoemission values that their authors think 0.3 and 0.4 eV too small, and two more junctions were left out since laboratories disagree. Its mean error was 0.58 eV in a value, more than the measured values' mean size of 0.34 eV, and 0.43 eV in a change between two junctions, which beats predicting no change (0.73 eV) only through one of the five. Two barriers calculated as 1.1 eV were measured as 0.16 and 0.30 eV, and one calculated as −0.54 eV as 0.15 eV. HSE06, which hadn't been chosen beforehand, did better on the same five, with 0.37 eV in a value and 0.16 eV in a change. The barrier for electrons did worse than predicting no change, with a mean error of 1.2 eV on six junctions, whose values were derived from valence offsets and gaps, or from tunnelling fits that their authors call underestimates (Kim et al., 2017 and 2019; Cho et al., 2021). Alloys and the gaps are unchecked.", "properties": {"barrier for holes": {"bar": "missed, with too few cases, an error in a change of 0.43 eV, against a bar of 0.35 and 0.73 for predicting no change, and an error in a value of 0.58 eV, against a bar of 0.17", "least_change_taken_as_resolved": "0.75 eV"}}, "failed": {"barrier for electrons": "an error in a change of 0.83 eV, against a bar of 0.13 and 0.27 for predicting no change"}}, "warnings": "An alloy is one small ordered cell, the interfaces are undoped, and the atoms don't vibrate. Whether a layer could be grown, or would relax its strain, separate or take another structure, is untested. Each bulk layer keeps a centre of inversion, so a ferroelectric is calculated unpolarised. The superlattice's free planes can polarise. In five junctions with a titanate, barring their moves in the plane changed the r²SCAN line-up by up to 0.05 eV. Relaxed in the DFT code's r²SCAN, eleven alloys' lattice constants lay from 0.1% below to 0.8% above the interpolated ones, so an alloy's strains can be out by that much. Two B cations in equal amounts are in rock-salt order, whose gap may be far from a random alloy's. The layers share an AO plane at one interface and a BO₂ plane at the other, and the barriers are the mean of the two. Those planes leave no charge even where the cations' valences differ, so any electron gas is left out.", "definitions": "The barrier for electrons is the second layer's conduction edge less the first's, and that for holes is the first's valence edge less the second's. Of the four methods, the last is the result, and the only one that the check against measurements speaks of. The substrate only sets the lattice in the plane. Strain is positive under tension, against a lattice that in an alloy is interpolated linearly between calculated ones.", "barriers_from_the_first_layer_into_the_second_eV": {"r²SCAN": {"electrons": -0.578, "holes": -0.14}, "HSE06": {"electrons": -0.489, "holes": -0.262}, "dielectric-dependent hybrid": {"electrons": -0.643, "holes": -0.693}, "that hybrid with spin–orbit coupling": {"electrons": -0.667, "holes": -0.695}}, "calculated_alignment": "straddling (type I)", "layers": [{"material": "SrSnO₃", "is_an_ordered_model_of_an_alloy": false, "strains_along_the_cell_vectors_in_the_plane_percent": [0.0, 0.0], "principal_strains_in_the_plane_percent": [0.0, 0.0], "strain_along_the_growth_percent": -0.06, "mean_bonds_A": {"Sn–O": 2.06}, "mean_B_O_B_angles_degrees": {"in the plane": 158.3, "across the plane": 158.1}, "electronic_permittivity_r2scan": 3.98, "share_of_exact_exchange": 0.251, "orbitals_of_the_edges_r2scan": {"valence": {"O 2p": 0.992, "Sr 4p": 0.006}, "conduction": {"O 2s": 0.236, "O 2p": 0.208, "Sn 5s": 0.456, "Sr 4s": 0.007, "Sr 5s": 0.092}}, "gap_eV": {"r²SCAN": 2.631, "HSE06": 3.542, "dielectric-dependent hybrid": 4.276, "that hybrid with spin–orbit coupling": 4.281}, "structure_before_relaxing_A": {"symbols": ["O", "O", "O", "O", "O", "O", "O", "O", "O", "O", "O", "O", "Sn", "Sn", "Sn", "Sn", "Sr", "Sr", "Sr", "Sr"], "cell": [[5.723, 0.0, 0.0], [0.0, 5.723, 0.0], [0.0, 0.0, 8.094]], "positions": [[1.287675, 1.573825, -0.202339], [4.149175, 1.287675, 0.202339], [1.573825, 4.435325, -0.202339], [4.435325, 4.149175, 0.202339], [0.286166, 0.0, 2.0235], [2.575334, 2.8615, 2.0235], [1.287675, 1.573825, 4.249339], [4.149175, 1.287675, 3.844661], [1.573825, 4.435325, 4.249339], [4.435325, 4.149175, 3.844661], [-0.286166, 0.0, 6.0705], [3.147666, 2.8615, 6.0705], [0.0, 0.0, 0.0], [2.8615, 2.8615, 0.0], [0.0, 0.0, 4.047], [2.8615, 2.8615, 4.047], [2.8615, 0.0, 2.0235], [0.0, 2.8615, 2.0235], [2.8615, 0.0, 6.0705], [0.0, 2.8615, 6.0705]]}, "structure_after_relaxing_A": {"symbols": ["O", "O", "O", "O", "O", "O", "O", "O", "O", "O", "O", "O", "Sn", "Sn", "Sn", "Sn", "Sr", "Sr", "Sr", "Sr"], "cell": [[5.723, 0.0, 0.0], [0.0, 5.723, 0.0], [0.0, 0.0, 8.089537]], "positions": [[1.243903, 1.615774, 7.803698], [4.105403, 1.245726, 0.285839], [1.617597, 4.477274, 7.803698], [4.479097, 4.107226, 0.285839], [0.38416, 0.076092, 2.022384], [2.47734, 2.937592, 2.022384], [1.243903, 1.615774, 4.330608], [4.105403, 1.245726, 3.758929], [1.617597, 4.477274, 4.330608], [4.479097, 4.107226, 3.758929], [5.33884, -0.076092, 6.067153], [3.24566, 2.785408, 6.067153], [0.0, 0.0, -0.0], [2.8615, 2.8615, -0.0], [-0.0, 0.0, 4.044769], [2.8615, 2.8615, 4.044769], [2.892675, -0.151391, 2.022384], [-0.031175, 2.710109, 2.022384], [2.830325, 0.151391, 6.067153], [0.031175, 3.012891, 6.067153]]}}, {"material": "KTa₀.₂₅Nb₀.₇₅O₃", "is_an_ordered_model_of_an_alloy": true, "strains_along_the_cell_vectors_in_the_plane_percent": [1.31, 1.31], "principal_strains_in_the_plane_percent": [1.31, 1.31], "strain_along_the_growth_percent": -0.47, "mean_bonds_A": {"Ta–O": 2.009, "Nb–O": 2.012}, "mean_B_O_B_angles_degrees": {"in the plane": 180.0, "across the plane": 180.0}, "electronic_permittivity_r2scan": 5.58, "share_of_exact_exchange": 0.179, "orbitals_of_the_edges_r2scan": {"valence": {"O 2p": 1.0}, "conduction": {"Ta 5d": 0.017, "Nb 4d": 0.983}}, "gap_eV": {"r²SCAN": 1.912, "HSE06": 2.791, "dielectric-dependent hybrid": 2.94, "that hybrid with spin–orbit coupling": 2.92}, "structure_before_relaxing_A": {"symbols": ["O", "O", "O", "O", "O", "O", "O", "O", "O", "O", "O", "O", "Ta", "Nb", "Nb", "Nb", "K", "K", "K", "K"], "cell": [[5.723, 0.0, 0.0], [0.0, 5.723, 0.0], [0.0, 0.0, 7.926859]], "positions": [[1.287675, 1.573825, -0.198169], [4.149175, 1.287675, 0.198169], [1.573825, 4.435325, -0.198169], [4.435325, 4.149175, 0.198169], [0.286154, 0.0, 1.981715], [2.575346, 2.8615, 1.981715], [1.287675, 1.573825, 4.161598], [4.149175, 1.287675, 3.765261], [1.573825, 4.435325, 4.161598], [4.435325, 4.149175, 3.765261], [-0.286154, 0.0, 5.945144], [3.147654, 2.8615, 5.945144], [0.0, 0.0, 0.0], [2.8615, 2.8615, 0.0], [0.0, 0.0, 3.963429], [2.8615, 2.8615, 3.963429], [2.8615, 0.0, 1.981715], [0.0, 2.8615, 1.981715], [2.8615, 0.0, 5.945144], [0.0, 2.8615, 5.945144]]}, "structure_after_relaxing_A": {"symbols": ["O", "O", "O", "O", "O", "O", "O", "O", "O", "O", "O", "O", "Ta", "Nb", "Nb", "Nb", "K", "K", "K", "K"], "cell": [[5.723, 0.0, 0.0], [0.0, 5.723, 0.0], [6e-06, 2.9e-05, 7.951638]], "positions": [[1.428326, 1.428346, 7.95163], [4.294684, 1.428317, 0.0], [1.428323, 4.294712, 7.951638], [4.29468, 4.294683, 8e-06], [1e-05, 2e-06, 1.987898], [2.861501, 2.861509, 1.98646], [1.431193, 1.431201, 3.975827], [4.291836, 1.43118, 3.975815], [1.43117, 4.291849, 3.975823], [4.291814, 4.291829, 3.97581], [5.722996, 2.7e-05, 5.963739], [2.861505, 2.86152, 5.965178], [-0.0, 0.0, -0.0], [2.8615, 2.8615, -0.0], [3e-06, 1.5e-05, 3.975819], [2.861503, 2.861515, 3.975819], [2.861505, -7e-06, 1.99118], [1e-06, 2.861481, 1.991183], [2.861501, 3.6e-05, 5.960457], [5e-06, 2.861548, 5.960455]]}}], "superlattice": {"thicknesses_A": {"KTa₀.₂₅Nb₀.₇₅O₃": 21.9, "SrSnO₃": 26.3}, "atoms_held": [1, 3, 6, 8, 11, 14, 17, 20, 23, 26, 29, 31, 34, 36, 39, 42, 45, 48, 51, 53, 56, 59, 63, 66, 70, 73, 76, 79, 82, 85, 89, 92, 95, 98, 102, 105, 108, 111, 115, 118], "structure_before_relaxing_A": {"symbols": ["O", "O", "O", "O", "O", "O", "O", "O", "O", "O", "O", "O", "O", "O", "O", "O", "O", "O", "O", "O", "O", "O", "O", "O", "O", "O", "O", "O", "O", "O", "O", "O", "O", "Ta", "Ta", "Ta", "Nb", "Nb", "Nb", "Nb", "Nb", "Nb", "Nb", "Nb", "K", "K", "K", "K", "K", "K", "K", "K", "K", "K", "K", "O", "O", "O", "O", "O", "O", "O", "O", "O", "O", "O", "O", "O", "O", "O", "O", "O", "O", "O", "O", "O", "O", "O", "O", "O", "O", "O", "O", "O", "O", "O", "O", "O", "O", "O", "O", "O", "O", "O", "Sn", "Sn", "Sn", "Sn", "Sn", "Sn", "Sn", "Sn", "Sn", "Sn", "Sn", "Sn", "Sn", "Sr", "Sr", "Sr", "Sr", "Sr", "Sr", "Sr", "Sr", "Sr", "Sr", "Sr", "Sr", "Sr"], "cell": [[5.723, 0.0, 0.0], [0.0, 5.723, 0.0], [1.6e-05, 8e-05, 48.158]], "positions": [[1.428336, 1.428397, 48.157992], [1.428326, 1.428346, 7.95163], [1.428332, 1.428375, 15.903268], [4.29469, 1.428346, 7.951638], [4.294696, 1.428375, 15.903276], [1.428317, 4.294683, 0.0], [1.428323, 4.294712, 7.951638], [1.428329, 4.294741, 15.903276], [4.294686, 4.294712, 7.951646], [4.294692, 4.294741, 15.903284], [1e-05, 5.723002, 1.987898], [1.6e-05, 3.1e-05, 9.939536], [2.2e-05, 6e-05, 17.891174], [2.861501, 2.861509, 1.98646], [2.861507, 2.861538, 9.938098], [2.861513, 2.861567, 17.889736], [1.431193, 1.431201, 3.975827], [1.431199, 1.43123, 11.927465], [1.431205, 1.431259, 19.879103], [4.291836, 1.43118, 3.975815], [4.291842, 1.431209, 11.927453], [4.291848, 1.431238, 19.879091], [1.43117, 4.291849, 3.975823], [1.431176, 4.291878, 11.927461], [1.431182, 4.291907, 19.879099], [4.291814, 4.291829, 3.97581], [4.29182, 4.291858, 11.927448], [4.291826, 4.291887, 19.879086], [5.722996, 2.7e-05, 5.963739], [5.723002, 5.6e-05, 13.915377], [2.861505, 2.86152, 5.965178], [2.861511, 2.861549, 13.916816], [2.861517, 2.861578, 21.868454], [-0.0, -0.0, 0.0], [6e-06, 2.9e-05, 7.951638], [1.2e-05, 5.8e-05, 15.903276], [2.861506, 2.861529, 7.951638], [2.861512, 2.861558, 15.903276], [3e-06, 1.5e-05, 3.975819], [9e-06, 4.4e-05, 11.927457], [1.5e-05, 7.3e-05, 19.879095], [2.861503, 2.861515, 3.975819], [2.861509, 2.861544, 11.927457], [2.861515, 2.861573, 19.879095], [2.861505, 5.722993, 1.99118], [2.861511, 2.2e-05, 9.942818], [2.861517, 5.1e-05, 17.894456], [1e-06, 2.861481, 1.991183], [7e-06, 2.86151, 9.942821], [1.3e-05, 2.861539, 17.894459], [2.861501, 3.6e-05, 5.960457], [2.861507, 6.5e-05, 13.912095], [5e-06, 2.861548, 5.960455], [1.1e-05, 2.861577, 13.912093], [1.7e-05, 2.861606, 21.863731], [1.24392, 1.615854, 23.60355], [1.24392, 1.615854, 31.693087], [1.24392, 1.615854, 39.782624], [4.10542, 1.245806, 24.175228], [4.10542, 1.245806, 32.264765], [4.10542, 1.245806, 40.354302], [4.105403, 1.245726, 0.285839], [1.617614, 4.477354, 23.60355], [1.617614, 4.477354, 31.693087], [1.617614, 4.477354, 39.782624], [4.479114, 4.107306, 24.175228], [4.479114, 4.107306, 32.264765], [4.479114, 4.107306, 40.354302], [4.479097, 4.107226, 0.285839], [0.384176, 0.076172, 25.911773], [0.384176, 0.076172, 34.00131], [0.384176, 0.076172, 42.090847], [2.477356, 2.937672, 25.911773], [2.477356, 2.937672, 34.00131], [2.477356, 2.937672, 42.090847], [1.243919, 1.615854, 28.219997], [1.243919, 1.615854, 36.309534], [1.24392, 1.615854, 44.399071], [4.10542, 1.245806, 27.648318], [4.10542, 1.245806, 35.737855], [4.10542, 1.245806, 43.827392], [1.617613, 4.477354, 28.219997], [1.617614, 4.477354, 36.309534], [1.617613, 4.477354, 44.399071], [4.479113, 4.107306, 27.648318], [4.479114, 4.107306, 35.737855], [4.479114, 4.107306, 43.827392], [5.338856, 5.646988, 21.867005], [5.338856, 5.646988, 29.956542], [5.338856, 5.646988, 38.046079], [5.338856, 5.646988, 46.135616], [3.245676, 2.785488, 29.956542], [3.245676, 2.785488, 38.046079], [3.245676, 2.785488, 46.135616], [1.7e-05, 8e-05, 23.889389], [1.7e-05, 8e-05, 31.978926], [1.7e-05, 8e-05, 40.068463], [2.861516, 2.86158, 23.889389], [2.861516, 2.86158, 31.978926], [2.861516, 2.86158, 40.068463], [2.8615, 2.8615, -0.0], [1.7e-05, 8e-05, 27.934158], [1.7e-05, 8e-05, 36.023695], [1.7e-05, 8e-05, 44.113232], [2.861516, 2.86158, 27.934158], [2.861516, 2.86158, 36.023695], [2.861516, 2.86158, 44.113232], [2.892691, 5.571689, 25.911773], [2.892691, 5.571689, 34.00131], [2.892691, 5.571689, 42.090847], [5.691842, 2.710189, 25.911773], [5.691842, 2.710189, 34.00131], [5.691842, 2.710189, 42.090847], [2.830342, 0.151471, 21.867005], [2.830342, 0.151471, 29.956542], [2.830342, 0.151471, 38.046079], [2.830342, 0.151471, 46.135616], [0.031192, 3.012971, 29.956542], [0.031192, 3.012971, 38.046079], [0.031192, 3.012971, 46.135616]]}, "structure_after_relaxing_A": {"symbols": ["O", "O", "O", "O", "O", "O", "O", "O", "O", "O", "O", "O", "O", "O", "O", "O", "O", "O", "O", "O", "O", "O", "O", "O", "O", "O", "O", "O", "O", "O", "O", "O", "O", "Ta", "Ta", "Ta", "Nb", "Nb", "Nb", "Nb", "Nb", "Nb", "Nb", "Nb", "K", "K", "K", "K", "K", "K", "K", "K", "K", "K", "K", "O", "O", "O", "O", "O", "O", "O", "O", "O", "O", "O", "O", "O", "O", "O", "O", "O", "O", "O", "O", "O", "O", "O", "O", "O", "O", "O", "O", "O", "O", "O", "O", "O", "O", "O", "O", "O", "O", "O", "Sn", "Sn", "Sn", "Sn", "Sn", "Sn", "Sn", "Sn", "Sn", "Sn", "Sn", "Sn", "Sn", "Sr", "Sr", "Sr", "Sr", "Sr", "Sr", "Sr", "Sr", "Sr", "Sr", "Sr", "Sr", "Sr"], "cell": [[5.723, 0.0, 0.0], [0.0, 5.723, 0.0], [1.6e-05, 8e-05, 48.158]], "positions": [[1.41043, 1.401579, 47.943916], [1.428326, 1.428346, 7.95163], [1.397522, 1.420712, 15.893815], [4.29469, 1.428346, 7.951638], [4.268359, 1.445203, 15.910389], [1.397525, 4.328273, -0.218967], [1.428323, 4.294712, 7.951638], [1.404017, 4.310075, 15.893392], [4.294686, 4.294712, 7.951646], [4.264949, 4.283331, 15.913433], [0.078941, 5.709274, 1.971151], [1.6e-05, 3.1e-05, 9.939536], [0.013215, -0.013585, 17.887139], [2.789759, 2.842371, 2.032608], [2.861507, 2.861538, 9.938098], [2.80949, 2.842921, 17.886215], [1.413484, 1.397706, 4.008503], [1.431199, 1.43123, 11.927465], [1.442729, 1.370208, 19.957007], [4.31749, 1.394297, 3.959745], [4.291842, 1.431209, 11.927453], [4.289262, 1.396693, 19.818752], [1.441029, 4.269921, 4.012841], [1.431176, 4.291878, 11.927461], [1.47223, 4.292632, 19.953671], [4.279105, 4.266244, 3.963817], [4.29182, 4.291858, 11.927448], [4.270564, 4.28544, 19.822746], [5.712431, -0.014217, 5.969237], [5.723002, 5.6e-05, 13.915377], [2.871966, 2.842893, 5.972934], [2.861511, 2.861549, 13.916816], [3.007869, 2.79653, 21.802075], [-0.025965, 0.020149, 0.01146], [6e-06, 2.9e-05, 7.951638], [0.132617, 0.006602, 15.900402], [2.861506, 2.861529, 7.951638], [2.995063, 2.86838, 15.902402], [0.008294, 0.161379, 3.993224], [9e-06, 4.4e-05, 11.927457], [-0.012348, 0.151387, 19.879243], [2.855437, 3.030995, 3.965657], [2.861509, 2.861544, 11.927457], [2.880627, 3.019663, 19.878689], [2.86236, 5.778728, 1.993605], [2.861511, 2.2e-05, 9.942818], [2.884562, 0.041469, 17.863736], [-0.005003, 2.915064, 1.996487], [7e-06, 2.86151, 9.942821], [0.043768, 2.904263, 17.882111], [2.865746, 0.041534, 5.980342], [2.861507, 6.5e-05, 13.912095], [-0.003182, 2.90246, 5.980444], [1.1e-05, 2.861577, 13.912093], [0.014213, 2.929238, 21.901324], [1.332034, 1.531658, 23.708443], [1.24392, 1.615854, 31.693087], [1.240235, 1.617683, 39.791926], [4.13789, 1.245116, 24.061117], [4.10542, 1.245806, 32.264765], [4.10146, 1.239645, 40.355447], [4.347312, 1.43102, 0.015388], [1.669931, 4.495319, 23.675085], [1.617614, 4.477354, 31.693087], [1.621239, 4.478793, 39.790596], [4.451285, 4.136554, 24.1355], [4.479114, 4.107306, 32.264765], [4.482811, 4.101015, 40.354924], [4.307899, 4.349135, 0.01019], [0.345921, 0.052884, 25.919027], [0.384176, 0.076172, 34.00131], [0.363226, 0.065936, 42.087993], [2.517482, 2.92195, 25.917396], [2.477356, 2.937672, 34.00131], [2.499627, 2.931026, 42.090573], [1.240613, 1.620087, 28.20577], [1.243919, 1.615854, 36.309534], [1.202498, 1.644534, 44.354946], [4.10011, 1.234197, 27.654639], [4.10542, 1.245806, 35.737855], [4.07726, 1.204144, 43.8921], [1.628596, 4.482201, 28.212391], [1.617614, 4.477354, 36.309534], [1.653662, 4.506176, 44.361423], [4.499188, 4.087153, 27.663678], [4.479114, 4.107306, 35.737855], [4.506918, 4.069834, 43.897814], [5.534466, 5.690943, 21.808063], [5.342306, 5.647557, 29.959546], [5.338856, 5.646988, 38.046079], [5.484728, 5.69899, 46.151918], [3.244347, 2.781732, 29.960125], [3.245676, 2.785488, 38.046079], [3.140365, 2.815395, 46.133189], [0.032277, -0.025841, 23.892549], [1.7e-05, 8e-05, 31.978926], [-0.003069, -0.002345, 40.064951], [2.859793, 2.85587, 23.894973], [2.861516, 2.86158, 31.978926], [2.864446, 2.859302, 40.06556], [2.861058, 2.880344, 0.003755], [-0.00198, -0.003683, 27.937652], [1.7e-05, 8e-05, 36.023695], [0.013183, -0.013939, 44.109222], [2.869958, 2.862252, 27.937311], [2.861516, 2.86158, 36.023695], [2.846634, 2.846789, 44.112911], [2.884758, 5.597085, 25.88216], [2.892691, 5.571689, 34.00131], [2.8876, 5.566836, 42.097135], [5.706826, 2.714695, 25.8929], [5.691842, 2.710189, 34.00131], [5.696026, 2.706041, 42.098602], [2.862434, 0.136025, 21.92822], [2.83103, 0.152119, 29.951206], [2.830342, 0.151471, 38.046079], [2.870334, 0.065847, 46.167938], [0.032933, 3.011362, 29.948843], [0.031192, 3.012971, 38.046079], [-0.012353, 2.925177, 46.169771]]}}, "run_times": ["r²SCAN relaxation of a strained layer in the DFT code, 4 runs (20 atoms): 24 to 59 s each on 16 vCPUs (AMD EPYC, Intel Xeon).", "r²SCAN bands and permittivity of a strained layer in the DFT code, 2 runs (20 atoms): 33 to 63 s each on 16 vCPUs (AMD EPYC).", "r²SCAN, HSE06, dielectric-dependent hybrid and spin–orbit levels of a strained layer in the DFT code, 2 runs (20 atoms): 122 to 184 s each on 16 vCPUs (Intel Xeon).", "r²SCAN relaxation of the superlattice (120 atoms): 185 s on 16 vCPUs (AMD EPYC)."]}